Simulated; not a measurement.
{"film": "amorphous LaAlO₃", "guest": "Mg", "method": "Plane-wave PAW DFT in our DFT code, at Γ, in fixed periodic cells with one added atom of the guest. Many starts were proposed by a learned potential, and r²SCAN found every structure here, with a cutoff of 330 eV, coarse grids and a held total spin. Energies are single points at those structures, with a free spin and the program's search for lower electronic states, in r²SCAN, r²SCAN+rVV10 and PBEsol at 570 eV, and in HSE06 and DD-PBE0 at 510 eV. (The cutoffs are smooth, and the program's warnings quote their upper ends, 10% higher.) Another method may prefer another site, spin or path than r²SCAN's. DD-PBE0 is PBE0 with 1/ε∞ of exact exchange, here 0.29. A full shell with a wide gap was tested for a magnetic state only in r²SCAN. There is no spin–orbit coupling, and no thermal or zero-point term. A cell's highest filled and lowest empty Kohn–Sham levels are given where they lie at the guest, shifted for its images, which can put them outside the gap.", "cells": "The film is modelled by 6 periodic cells, with no surface, which were chosen from 8 for a low energy and a wide gap. First the learned potential PET-MAD-S 1.6 quenched them from the melt at a median rate of about 60 K/ps, with springs to keep hot anions from pairing. r²SCAN, in an earlier build of our DFT code, then aged each by keeping whichever of over 100 local disturbances lowered it, and r²SCAN+rVV10 relaxed it to zero stress. This record uses 2 of them.", "check_against_measurements": "We found no measured energy of solution or charge level to check these against. Ten ions' bonds in silica, two silicate glasses and As₂Se₃ were a mean of 3.7% from those in X-ray absorption, and mostly too long, which missed our mark of 3%. The measured ions have compensating charges nearby, which these lack, and six are in a glass of another composition.", "known_errors": "Cells scatter by a median 0.14 eV, and in 10 trials another seed's first search moved the stablest energy by a mean of 0.15 eV (each about 6% of a typical one), and at worst by 0.65 eV. In cells four times as large, 9 energies at charge +1 moved by a mean of 0.02 eV (about 1%), 16 at +2 by 0.10 eV (2%), and 10 at higher charges by 0.25 eV (5%), and at worst by 0.53 eV. About a tenth of charged sites have a potential that is centred away from the guest, and can be further off. VASP's r²SCAN, at the same structures, differed from 21 energies of solution by a mean of 0.04 eV (1.5%). A search twice as hard found a site over 0.1 eV lower for 16 of 81 charges, and ended that much higher for 3. Real films have rarer and deeper sites, and other defects, than a few small cells do, and their density may differ.", "film_alone": {"atoms_in_a_cell": {"Al": 21, "La": 21, "O": 63}, "density_g_per_cm3": 4.99, "r²SCAN_permittivity_at_Γ_as_a_median_of_three_cells": {"static": 16.14, "optical": 3.48}, "gap_at_Γ_eV": {"r²SCAN": 4.15, "r²SCAN+rVV10": 4.06, "PBEsol": 3.61, "HSE06": 5.2, "DD-PBE0": 6.3}}, "definitions": "An energy of solution is that of moving one atom from its own crystal (hcp Mg, relaxed in each semilocal method on a dense mesh), or from the vacuum, to the lowest site found in a cell. Any electrons go to or from the middle of that method's gap. A real contact sets another Fermi level, and each eV higher adds the charge × 1 eV, so a negative energy needn't mean that the metal dissolves. A charge is the whole cell's, and needn't be the guest's oxidation state. Its images are corrected by Kumagai and Oba's scheme. Charges from 0 to +2 were tried. A learned potential relaxed over 100 starts in a cell, in its voids and its bonds, and at each charge r²SCAN relaxed the lowest few and some others. In cell 1 r²SCAN also started from low sites found there for Fe, Pd and W. In cell 2 r²SCAN also started from low sites found there for Cu, Ir and Zn. The guest replaces no atom, so a slow reaction with the film could end lower. A charge has values only if r²SCAN leaves no loose electron, hole or spin in the film in at least half of the cells, though the film's own bonds may take up or give a pair of electrons. A level under 0 or over the gap lies in a band. Two of the film's atoms count as bonded up to 0.33 Å over their covalent radii's sum, unless both are Si, Ge, B or P and they share two or more N, O or C neighbours. A bond is listed as broken or made only if their distance also changes by over 0.5 Å, and a metal's contacts with metals, Si or Ge aren't listed.", "stablest_charge_at_mid-gap": {"r²SCAN": "+2", "r²SCAN+rVV10": "+2", "PBEsol": "+2", "HSE06": "+2", "DD-PBE0": "+2"}, "its_mean_energy_of_solution_eV": {"from_its_crystal": {"r²SCAN": -2.96, "r²SCAN+rVV10": -3.16, "PBEsol": -2.81}, "from_the_free_atom": {"r²SCAN": -4.67, "r²SCAN+rVV10": -4.97, "PBEsol": -4.52, "HSE06": -4.65, "DD-PBE0": -4.86}}, "methods_agree_on": {"the_sign_from_its_crystal": true, "the_sign_from_the_free_atom": true}, "by_charge": {"+2": {"mean_from_its_crystal_eV": {"r²SCAN": -2.96, "r²SCAN+rVV10": -3.16, "PBEsol": -2.81}, "mean_from_the_free_atom_eV": {"r²SCAN": -4.67, "r²SCAN+rVV10": -4.97, "PBEsol": -4.52, "HSE06": -4.65, "DD-PBE0": -4.86}, "r²SCAN_lowest_sites": {"cell 1": {"from_its_crystal_eV": -2.77, "charge_correction_in_that_eV": 0.25, "film's_bonds_changed": {"broken": {"Al–O": 1, "La–O": 7}, "made": {"La–O": 11}}, "neighbours_Å": "O 1.97, O 2.00, O 2.01, O 2.08, O 2.63", "guest's_Bader_charge_e": 1.75, "cell's_moment_μB": 0, "atoms_within_3.6_Å_of_the_guest_xyz": "O 0.73 -0.76 1.67; O -1.98 0.12 -0.28; O 0.25 -1.48 -1.34; O 0.01 1.91 0.81; O -0.11 1.26 -2.31; La -1.38 2.79 -0.80; Al -0.59 -3.00 -1.02; La -1.70 -0.47 -2.72; Al 2.39 -1.24 1.86; La -1.22 -1.77 2.57; O -1.49 -3.09 0.53; Al -3.39 0.29 0.71"}, "cell 2": {"from_its_crystal_eV": -3.14, "charge_correction_in_that_eV": 0.27, "film's_bonds_changed": {"broken": {"Al–O": 4, "La–O": 10}, "made": {"Al–O": 4, "La–O": 13}}, "neighbours_Å": "O 1.90, O 1.94, O 1.99, O 2.00", "guest's_Bader_charge_e": 1.74, "cell's_moment_μB": 0, "atoms_within_3.6_Å_of_the_guest_xyz": "O 0.31 -0.75 1.71; O 1.49 -0.47 -1.15; O -1.94 -0.15 -0.44; O 0.93 1.76 0.18; Al 2.71 -1.49 -0.44; Al 0.97 -2.34 1.99; O -1.20 2.56 1.56; Al 0.10 3.23 0.56; La -0.61 0.64 3.27; La 1.75 2.00 -2.16; O 2.18 -2.67 0.73; Al -3.30 -1.25 -0.10; La -2.02 -0.13 -2.97"}}}}, "charges_with_no_value": {"0": "In r²SCAN an electron lies in the film, away from the guest, in most or all of the cells.", "+1": "In r²SCAN an electron lies in the film, away from the guest, in most or all of the cells."}, "run_times": ["the guest's starting places, by geometry alone, 2 runs: 6 s each on 4 vCPUs (AMD EPYC).", "relaxations with a learned potential, and not DFT, 12 runs (106 atoms): 7 to 22 s each on one shared H100.", "relaxations at each charge, in r²SCAN at the searches' cutoff, in our DFT code, 2 runs (106 atoms): 805 to 952 s each on 8 vCPUs (AMD EPYC).", "relaxations at each charge, in r²SCAN at the searches' cutoff, in our DFT code, 5 runs (106 atoms): 151 to 578 s each on 4 vCPUs (AMD EPYC 9755, Intel Xeon).", "relaxations of the film with the guest taken out, in r²SCAN at the searches' cutoff, in our DFT code, 5 runs (105 atoms): 369 to 729 s each on 4 vCPUs (AMD EPYC 9755).", "single points in r²SCAN, with the search for lower states, in our DFT code, 4 runs (105 atoms): 69 to 174 s each on 8 vCPUs (AMD EPYC 9755).", "single points in r²SCAN, then r²SCAN+rVV10, then PBEsol, with the search for lower states, in our DFT code, 6 runs (105 to 106 atoms): 85 to 1,511 s each on 8 vCPUs (AMD EPYC, AMD EPYC 9755, Intel Xeon).", "single points in HSE06, then DD-PBE0, with the search for lower states, in our DFT code, 2 runs (105 atoms): 16 to 19 s each on one H200.", "single points in HSE06, then DD-PBE0, with the search for lower states, in our DFT code, 4 runs (106 atoms): 20 to 46 s each on one H100.", "the free atom in r²SCAN, in our DFT code (1 atoms): 39 s on 8 vCPUs (AMD EPYC).", "the free atom in r²SCAN+rVV10, in our DFT code (1 atoms): 51 s on 8 vCPUs (AMD EPYC).", "the free atom in PBEsol, in our DFT code (1 atoms): 7 s on 8 vCPUs (AMD EPYC).", "the free atom in HSE06, in our DFT code (1 atoms): 27 s on 8 vCPUs (AMD EPYC).", "the free atom in DD-PBE0, in our DFT code (1 atoms): 36 s on 8 vCPUs (AMD EPYC 9755).", "the guest's own crystal, relaxed in r²SCAN, in our DFT code (2 atoms): 18 s on 8 vCPUs (AMD EPYC).", "the guest's own crystal, relaxed in r²SCAN+rVV10, in our DFT code (2 atoms): 13 s on 8 vCPUs (AMD EPYC).", "the guest's own crystal, relaxed in PBEsol, in our DFT code (2 atoms): 9 s on 8 vCPUs (AMD EPYC)."]}